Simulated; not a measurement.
{"series": "Ions by the loss of Me from GaH₃₋ₙMeₙ, in the gas", "what_changes": "the number of H ligands that Me replaces, n", "about": "These values are gathered from the members' own records, and the series may have further members that aren't given here. A pair of members is compared in the methods that have both. The methods disagree on it if two put it in opposite orders, each by more than any stated margin, and it's otherwise too close to tell if one is within that margin. Signs are counted likewise. A percentage is null where the mean size is within the margin. Agreement between methods doesn't show that they're right.", "quantities": [{"quantity": "the threshold at 0 K of dissociative attachment, with the electron on what is lost, in eV", "methods_and_checks": ["A threshold is the least energy that an electron has to bring for the parts at rest, with no barrier or resonance calculated, and a negative one means that the step gives out energy. Single points in PySCF, in a triple-zeta basis with diffuse functions (quadruple zeta for CCSD(T)), on ωB97X-D3(BJ) structures, with a shared spin–orbit shift and, unless the value is vertical, zero-point energy. A member may never have been made. Each ion has the lowest form that any start reached. Other isomers weren't searched for, and may lie lower. Thresholds of attachment aren't checked against measurements."], "members": [{"member": "e⁻ + GaH2Me → GaH2 + CH3⁻", "ωB97M-V": 3.17, "PBE0-D3(BJ)": 3.2, "r²SCAN-D4": 3.11, "B2GP-PLYP-D3(BJ)": 3.23, "CCSD(T)": 3.18}, {"member": "e⁻ + GaHMe2 → GaHMe + CH3⁻", "ωB97M-V": 3.18, "PBE0-D3(BJ)": 3.21, "r²SCAN-D4": 3.11, "B2GP-PLYP-D3(BJ)": 3.24, "CCSD(T)": 3.2}, {"member": "e⁻ + GaMe3 → GaMe2 + CH3⁻", "ωB97M-V": 3.18, "PBE0-D3(BJ)": 3.2, "r²SCAN-D4": 3.11, "B2GP-PLYP-D3(BJ)": 3.22, "CCSD(T)": 3.21}], "agreement": {"margin": 0.05, "all methods": {"on_each_member's_sign": {"agree": 3, "disagree": 0}, "on_each_pair's_order": {"agree": 0, "disagree": 0, "too_close_to_tell": 3}}, "PBE0-D3(BJ) against ωB97M-V": {"on_each_member's_sign": {"agree": 3, "disagree": 0}, "on_each_pair's_order": {"agree": 0, "disagree": 0, "too_close_to_tell": 3}, "mean_difference": 0.0267, "mean_absolute_difference_as_percent_of_the_mean_size": 0.8, "mean_absolute_difference_in_changes_between_members_as_percent_of_their_mean_size": null}, "r²SCAN-D4 against ωB97M-V": {"on_each_member's_sign": {"agree": 3, "disagree": 0}, "on_each_pair's_order": {"agree": 0, "disagree": 0, "too_close_to_tell": 3}, "mean_difference": -0.0667, "mean_absolute_difference_as_percent_of_the_mean_size": 2.1, "mean_absolute_difference_in_changes_between_members_as_percent_of_their_mean_size": null}, "B2GP-PLYP-D3(BJ) against ωB97M-V": {"on_each_member's_sign": {"agree": 3, "disagree": 0}, "on_each_pair's_order": {"agree": 0, "disagree": 0, "too_close_to_tell": 3}, "mean_difference": 0.0533, "mean_absolute_difference_as_percent_of_the_mean_size": 1.7, "mean_absolute_difference_in_changes_between_members_as_percent_of_their_mean_size": null}, "CCSD(T) against ωB97M-V": {"on_each_member's_sign": {"agree": 3, "disagree": 0}, "on_each_pair's_order": {"agree": 0, "disagree": 0, "too_close_to_tell": 3}, "mean_difference": 0.02, "mean_absolute_difference_as_percent_of_the_mean_size": 0.6, "mean_absolute_difference_in_changes_between_members_as_percent_of_their_mean_size": null}}}, {"quantity": "the threshold at 0 K of dissociative ionisation, in eV", "methods_and_checks": ["A threshold is the least energy that an electron has to bring for the parts at rest, with no barrier or resonance calculated, and a negative one means that the step gives out energy. Single points in PySCF, in a triple-zeta basis with diffuse functions (quadruple zeta for CCSD(T)), on ωB97X-D3(BJ) structures, with a shared spin–orbit shift and, unless the value is vertical, zero-point energy. A member may never have been made. Each ion has the lowest form that any start reached. Other isomers weren't searched for, and may lie lower. The check that follows covers only the members that are marked as within it. On 16 measured thresholds of dissociative ionisation (of halomethanes, three hydrides and three carbonyls), ωB97M-V is off by a mean of 0.25 eV (2.1%), which passes the limit of 3% that was set beforehand, as do its trends."], "members": [{"member": "e⁻ + GaH2Me → GaH2⁺ + CH3 + 2 e⁻", "ωB97M-V": 10.18, "PBE0-D3(BJ)": 10.17, "r²SCAN-D4": 10.14, "B2GP-PLYP-D3(BJ)": 10.13, "CCSD(T)": 10.24}, {"member": "e⁻ + GaHMe2 → GaHMe⁺ + CH3 + 2 e⁻", "ωB97M-V": 9.62, "PBE0-D3(BJ)": 9.57, "r²SCAN-D4": 9.52, "B2GP-PLYP-D3(BJ)": 9.56, "CCSD(T)": 9.69}, {"member": "e⁻ + GaMe3 → GaMe2⁺ + CH3 + 2 e⁻", "ωB97M-V": 9.12, "PBE0-D3(BJ)": 9.04, "r²SCAN-D4": 8.98, "B2GP-PLYP-D3(BJ)": 9.05, "CCSD(T)": 9.22}], "agreement": {"margin": 0.05, "all methods": {"on_each_member's_sign": {"agree": 3, "disagree": 0}, "on_each_pair's_order": {"agree": 3, "disagree": 0}}, "PBE0-D3(BJ) against ωB97M-V": {"on_each_member's_sign": {"agree": 3, "disagree": 0}, "on_each_pair's_order": {"agree": 3, "disagree": 0}, "mean_difference": -0.0467, "mean_absolute_difference_as_percent_of_the_mean_size": 0.5, "mean_absolute_difference_in_changes_between_members_as_percent_of_their_mean_size": 6.6}, "r²SCAN-D4 against ωB97M-V": {"on_each_member's_sign": {"agree": 3, "disagree": 0}, "on_each_pair's_order": {"agree": 3, "disagree": 0}, "mean_difference": -0.0933, "mean_absolute_difference_as_percent_of_the_mean_size": 1.0, "mean_absolute_difference_in_changes_between_members_as_percent_of_their_mean_size": 9.4}, "B2GP-PLYP-D3(BJ) against ωB97M-V": {"on_each_member's_sign": {"agree": 3, "disagree": 0}, "on_each_pair's_order": {"agree": 3, "disagree": 0}, "mean_difference": -0.06, "mean_absolute_difference_as_percent_of_the_mean_size": 0.6, "mean_absolute_difference_in_changes_between_members_as_percent_of_their_mean_size": 1.9}, "CCSD(T) against ωB97M-V": {"on_each_member's_sign": {"agree": 3, "disagree": 0}, "on_each_pair's_order": {"agree": 3, "disagree": 0}, "mean_difference": 0.0767, "mean_absolute_difference_as_percent_of_the_mean_size": 0.8, "mean_absolute_difference_in_changes_between_members_as_percent_of_their_mean_size": 3.8}}}, {"quantity": "the threshold at 0 K of dissociative attachment, with the electron on what remains, in eV", "methods_and_checks": ["A threshold is the least energy that an electron has to bring for the parts at rest, with no barrier or resonance calculated, and a negative one means that the step gives out energy. Single points in PySCF, in a triple-zeta basis with diffuse functions (quadruple zeta for CCSD(T)), on ωB97X-D3(BJ) structures, with a shared spin–orbit shift and, unless the value is vertical, zero-point energy. A member may never have been made. Each ion has the lowest form that any start reached. Other isomers weren't searched for, and may lie lower. Thresholds of attachment aren't checked against measurements."], "members": [{"member": "e⁻ + GaH2Me → GaH2⁻ + CH3", "ωB97M-V": 2.04, "PBE0-D3(BJ)": 2.01, "r²SCAN-D4": 1.88, "B2GP-PLYP-D3(BJ)": 2.11, "CCSD(T)": 2.05}, {"member": "e⁻ + GaHMe2 → GaHMe⁻ + CH3", "ωB97M-V": 2.2, "PBE0-D3(BJ)": 2.18, "r²SCAN-D4": 2.04, "B2GP-PLYP-D3(BJ)": 2.23, "CCSD(T)": 2.19}, {"member": "e⁻ + GaMe3 → GaMe2⁻ + CH3", "ωB97M-V": 2.25, "PBE0-D3(BJ)": 2.24, "r²SCAN-D4": 2.09, "B2GP-PLYP-D3(BJ)": 2.24, "CCSD(T)": 2.22}], "agreement": {"margin": 0.05, "all methods": {"on_each_member's_sign": {"agree": 3, "disagree": 0}, "on_each_pair's_order": {"agree": 2, "disagree": 0, "too_close_to_tell": 1}}, "PBE0-D3(BJ) against ωB97M-V": {"on_each_member's_sign": {"agree": 3, "disagree": 0}, "on_each_pair's_order": {"agree": 2, "disagree": 0, "too_close_to_tell": 1}, "mean_difference": -0.02, "mean_absolute_difference_as_percent_of_the_mean_size": 0.9, "mean_absolute_difference_in_changes_between_members_as_percent_of_their_mean_size": 9.5}, "r²SCAN-D4 against ωB97M-V": {"on_each_member's_sign": {"agree": 3, "disagree": 0}, "on_each_pair's_order": {"agree": 2, "disagree": 0, "too_close_to_tell": 1}, "mean_difference": -0.16, "mean_absolute_difference_as_percent_of_the_mean_size": 7.4, "mean_absolute_difference_in_changes_between_members_as_percent_of_their_mean_size": 0.0}, "B2GP-PLYP-D3(BJ) against ωB97M-V": {"on_each_member's_sign": {"agree": 3, "disagree": 0}, "on_each_pair's_order": {"agree": 2, "disagree": 0, "too_close_to_tell": 1}, "mean_difference": 0.03, "mean_absolute_difference_as_percent_of_the_mean_size": 1.7, "mean_absolute_difference_in_changes_between_members_as_percent_of_their_mean_size": 38.1}, "CCSD(T) against ωB97M-V": {"on_each_member's_sign": {"agree": 3, "disagree": 0}, "on_each_pair's_order": {"agree": 2, "disagree": 0, "too_close_to_tell": 1}, "mean_difference": -0.01, "mean_absolute_difference_as_percent_of_the_mean_size": 0.8, "mean_absolute_difference_in_changes_between_members_as_percent_of_their_mean_size": 19.0}}}]}